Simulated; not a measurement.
{"formula": "Zn2In2Ga3", "space_group": "C2/m", "property": "Bader charges", "method": {"name": "r²SCAN, with Bader's analysis of the density", "program": "our DFT code", "known_error": "In our tests on over 100 crystals, our DFT code's and VASP's mean charges of an element differed by 0.01 e in the median, and by about 0.3 e at most, in perchlorates, where our DFT code's match a calculation with all the electrons."}, "notes": ["A Bader charge is not an oxidation state: in a salt it's usually smaller, and in an alloy it also counts how the atoms share the space.", "Our own script averages the atoms' charges, and gives any maximum of the density on a bond between two like atoms of a non-metal or metalloid to those atoms.", "Electrons between the atoms, as in an electride, count as an atom's unless the density has a maximum there."], "values": {"mean_charges_e": {"Zn": -0.12, "In": 0.25, "Ga": -0.09}, "mean_basin_volumes_Å3": {"Zn": 16.7, "In": 22.9, "Ga": 19.0}}, "structure": {"cell": {"a": 9.848, "b": 3.96, "c": 7.014, "beta": 94.36}, "sites": [["Zn", "4i", 0.0808, 0, 0.6461], ["In", "4i", 0.3639, 0, 0.6686], ["Ga", "2a", 0, 0, 0], ["Ga", "4i", 0.3226, 0, 0.1143]], "relaxed_in": "r²SCAN", "starting_structure": "a calculated one from the Alexandria database"}, "ground_state": {"method": "r²SCAN", "program": "our DFT code", "energy_above_hull_meV_per_atom": 98, "magnetic_order": "none"}, "run_times": {"this_property": ["Our DFT code, r²SCAN single point with Bader charges (7 atoms, 750 k-points): 14 s on 16 vCPUs (AMD EPYC)."]}}